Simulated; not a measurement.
{"formula": "Cu6MgOF11", "space_group": "P1", "property": "orbital make-up of the electronic states", "method": {"name": "r²SCAN+U (U = 3 eV on Cu), with Löwdin's projections of the states", "program": "our DFT code", "known_error": "In our tests on eleven compounds of Cr to Ni, VASP's U, which acts on other orbitals than our DFT code's, gave the d states 1 to 9 points more of the valence edge, in one made the lowest empty state another band's, and moved the d states' centre up by up to 0.4 eV and the anion's p down by up to 0.6 in the five where those were compared, while another choice of orbitals often changes a share by 10 to 60% of itself."}, "notes": ["Our DFT code projects the states on free atoms' orbitals, made orthogonal by Löwdin's method, and our own script averages over energy, so counts and shares are approximate.", "A shell's centre is the mean energy of the middle 80% of its filled states, over all its element's atoms, and its marks are the means around their 10% and 90% points. Its count includes its share of the bonds, so a formally empty shell has one too.", "What a shell has below the lowest energy that is counted, as in the 2s bands of N, O and F, is left out, so its count can be short.", "Energies are from the valence-band top, and states are counted down to −12 eV. A shell may have gaps between its marks, so its centre is a mean and needn't be a level. Weight in a distant band can pull a mark far out, and the centre too.", "The U lowers the filled states of the shell that it acts on and raises the empty ones, so these figures depend on its size.", "The shares of the highest filled and the lowest empty state are means over any states that are degenerate with them. Those within 0.3 eV can differ, since a flatter band nearby can outweigh that state.", "The rest of the states lies in shells that aren't named, such as most elements' outer s, or in no orbital, as between the atoms. Most metals' empty p shells aren't projected on, so their neighbours' counts and shares take in part of that weight.", "The remaining notes are on the crystal's structure and ground state.", "In our tests on five chlorides and bromides, the gap in r²SCAN with a U was up to 1.5 eV too narrow. We have tested no fluoride, whose gap may be several eV too narrow.", "r²SCAN+U can choose the wrong magnetic order, or give one to a crystal that really has none."], "caution": "The crystal's structure or ground state is in some doubt; see the notes after the results.", "structure": {"cell": {"a": 5.128, "b": 5.589, "c": 7.836, "alpha": 91.27, "beta": 98.39, "gamma": 98.87}, "sites": [["Cu", "1a", 0, 0, 0], ["Cu", "1a", -0.0389, 0.7163, 0.4311], ["Cu", "1a", 0.2558, 0.354, 0.5172], ["Cu", "1a", 0.4256, 0.8612, 0.7418], ["Cu", "1a", 0.4664, 0.5677, 0.0876], ["Cu", "1a", 0.8966, 0.3988, 0.7506], ["Mg", "1a", 0.5645, 0.0479, 0.308], ["O", "1a", 0.1437, 0.6123, 0.6419], ["F", "1a", 0.1374, 0.3922, 0.9691], ["F", "1a", 0.2156, 0.0785, 0.3575], ["F", "1a", 0.2139, 0.1145, 0.6872], ["F", "1a", 0.3322, 0.8702, 1.0698], ["F", "1a", 0.2217, 0.5659, 0.3276], ["F", "1a", 0.6438, 0.6378, 0.8462], ["F", "1a", 0.6782, 0.8574, 0.5081], ["F", "1a", 0.6422, 0.3122, 0.1667], ["F", "1a", 0.6837, 0.3285, 0.5157], ["F", "1a", 0.7037, 0.1172, 0.8411], ["F", "1a", 0.7776, 0.8054, 0.2094]], "relaxed_in": "r²SCAN+U (U = 3 eV on Cu)", "starting_structure": "a calculated one from the Materials Project"}, "values": {"filled_shells": {"Cu 3d": {"electrons_per_atom": 9.3, "centre_eV": -4.24, "lower_mark_eV": -7.1, "upper_mark_eV": -0.9}, "O 2p": {"electrons_per_atom": 5.2, "centre_eV": -4.51, "lower_mark_eV": -7.6, "upper_mark_eV": -2.3}, "F 2p": {"electrons_per_atom": 5.7, "centre_eV": -5.31, "lower_mark_eV": -7.4, "upper_mark_eV": -3.3}}, "shares_within_0.3_eV_of_the_valence_band_top_percent": {"Cu 3d": 85, "F 2p": 10, "the rest": 4}, "shares_within_0.3_eV_of_the_conduction_band_bottom_percent": {"Cu 3d": 76, "F 2p": 14, "O 2p": 6, "the rest": 4}, "shares_of_the_highest_filled_state_percent": {"Cu 3d": 86, "F 2p": 10, "the rest": 3}, "shares_of_the_lowest_empty_state_percent": {"Cu 3d": 79, "F 2p": 12, "O 2p": 3, "the rest": 6}}, "ground_state": {"method": "r²SCAN+U", "program": "our DFT code", "energy_above_hull_meV_per_atom": 95, "magnetic_order": "antiferromagnetic", "kind_of_order_is_decided_in_this_method": false}, "notes_on_the_results": {"notes": ["The remaining notes are on the crystal's structure and ground state.", "The crystal's relaxation moved far from the starting structure.", "Another structure of this formula, one from the Materials Project in space group P1 too but with its atoms arranged differently, lies 10 meV per atom below the crystal.", "The magnetic order is undecided, since the lowest states are too close to rank with confidence.", "The gap depends on the order: in r²SCAN+U and on the same k-points, another state, with a net moment of 3.0 μB per formula unit, has a gap that is 0.17 eV narrower.", "The electrons with a U may settle in several states, and this is the lowest that a search found in this cell."]}, "run_times": {"this_property": ["Our DFT code, r²SCAN+U single point with density of states (38 atoms, 108 k-points, 440-point k-mesh for the density of states, spin-polarised): 20 min on 16 vCPUs (Intel Xeon)."]}}